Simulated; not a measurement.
{"formula": "Ti2Ni2Cu2InGa", "space_group": "P-4m2", "property": "relaxed structure and formation energy", "method": {"name": "r²SCAN", "program": "dft", "known_error": "On alloys and other crystals with few anions or none in our tests, it missed measured formation enthalpies by 0.05 eV per atom and volumes by 1.5% on average. Its competing phases and elements may have used any of our builds. Put on one zero, their energies agreed within 0.13 meV per atom in nine of ten, but about one magnetic run in fifty ended in another state."}, "notes": ["A learned potential took the relaxation's first steps, and DFT finished it. No distortion of lower symmetry was looked for, except any that an order of spins or orbitals brings, so the crystal may be unstable against one.", "The hull is built from a list of measured and predicted phases of these elements, in the same method. Most of those were relaxed by a learned potential and then loosely by DFT, which in a few left the potential's cell as it was.", "In our tests the cohesive energies of 22 transition metals missed by 0.4 eV per atom on average, and a compound carries its elements' errors in proportion.", "The states at the Fermi level are averaged over about 0.1 eV.", "A label such as Ti1 counts that element's sites, in the structure's order.", "Our list of phases has no other structure of this formula, so none was compared."], "structure": {"cell": {"a": 4.228, "c": 6.076}, "sites": [["Ti", "1a", 0, 0, 0], ["Ti", "1c", 0.5, 0.5, 0.5], ["Ni", "2g", 0, 0.5, 0.2676], ["Cu", "2g", 0, 0.5, 0.7322], ["In", "1b", 0.5, 0.5, 0], ["Ga", "1d", 0, 0, 0.5]], "relaxed_in": "r²SCAN", "before_relaxation": {"source": "a calculated one from the Open Quantum Materials Database", "space_group": "P-4m2", "cell": {"a": 4.271, "c": 6.052}, "sites": [["Ti", "1a", 0, 0, 0], ["Ti", "1c", 0.5, 0.5, 0.5], ["Ni", "2g", 0, 0.5, 0.2673], ["Cu", "2g", 0, 0.5, 0.7342], ["In", "1b", 0.5, 0.5, 0], ["Ga", "1d", 0, 0, 0.5]]}}, "values": {"formation_energy_eV_per_atom": -0.35, "energy_above_hull_meV_per_atom": 14, "cohesive_energy_eV_per_atom": 4.31, "band_gap_eV": 0.0, "states_at_fermi_level_per_eV_per_atom": 0.46, "unenhanced_sommerfeld_coefficient_mJ_per_K2_per_mol_of_atoms": 1.07, "density_g_per_cm3": 8.02, "volume_Å3_per_atom": 13.58, "magnetic_order": "none", "dimensions_of_bonding": 3, "is_polar": false, "nearest_neighbours_Å": {"Cu–Ga": 2.54, "Ti–Cu": 2.54, "Ti–Ni": 2.54, "Ni–In": 2.67}, "neighbours": {"Ti1": "4 Ni at 2.67 Å, 4 Cu at 2.67 Å, 4 In at 2.99 Å and 2 Ga at 3.04 Å", "Ti2": "4 Cu at 2.54 Å, 4 Ni at 2.54 Å, 4 Ga at 2.99 Å and 2 In at 3.04 Å", "Ni": "4 Ti (2 at 2.54 and 2 at 2.67 Å), 2 Ga at 2.54 Å, 2 In at 2.67 Å and 5 Cu (1 at 2.82 and 4 at 2.99 Å)", "Cu": "4 Ti (2 at 2.54 and 2 at 2.67 Å), 2 Ga at 2.54 Å, 2 In at 2.67 Å and 5 Ni (1 at 2.82 and 4 at 2.99 Å)", "In": "4 Ni at 2.67 Å, 4 Cu at 2.67 Å and 6 Ti (4 at 2.99 and 2 at 3.04 Å)", "Ga": "4 Cu at 2.54 Å, 4 Ni at 2.54 Å and 6 Ti (4 at 2.99 and 2 at 3.04 Å)"}, "lowest_mixture_of_other_formulas": [{"formula": "TiNiGa", "space_group": "P-62m", "share_of_atoms": 0.375, "formation_energy_eV_per_atom": -0.58, "structure_is_from": "the Materials Project"}, {"formula": "Ti2Ni2In", "space_group": "P4_2/mnm", "share_of_atoms": 0.312, "formation_energy_eV_per_atom": -0.444, "structure_is_from": "the Materials Project"}, {"formula": "Cu7In3", "space_group": "P-1", "share_of_atoms": 0.208, "formation_energy_eV_per_atom": -0.038, "structure_is_from": "the Materials Project"}, {"formula": "Cu", "share_of_atoms": 0.104}], "energy_above_that_mixture_meV_per_atom": 14}, "notes_on_the_results": {"notes": ["The formation energy is relative to ω-Ti (lower in r²SCAN than its usual form), ferromagnetic fcc Ni, fcc Cu, tetragonal In and α-Ga.", "No lower state came from starting with parallel or opposed spins."]}, "run_times": {"relaxation_and_ground_state": ["The learned potential PET-OMat, first guess at the structure, which DFT may not use (8 atoms): 8 s on 4 vCPUs (AMD EPYC).", "r²SCAN single point, 11 runs: from 8 s (8 atoms, 294 k-points, light settings) to 32 s (16 atoms, 147 k-points, spin-polarised, light settings) on 4 vCPUs (AMD EPYC), summing to 3.2 min.", "r²SCAN single point, 2 runs (16 atoms, spin-polarised, light settings): 18 s (144 k-points) and 25 s (150 k-points) on 16 vCPUs.", "r²SCAN relaxation (8 atoms, 360 k-points, 5 steps): 20 s on 4 vCPUs (AMD EPYC).", "r²SCAN relaxation (8 atoms, 810 k-points, 4 steps): 9 s on 16 vCPUs (AMD EPYC).", "r²SCAN single point with band energies (8 atoms, 392 k-points, bands at 193 k-points): 25 s on 4 vCPUs (AMD EPYC).", "Together these used 30 vCPU-minutes."]}}